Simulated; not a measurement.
{"formula": "CaRh3SnGe", "space_group": "P-6m2", "property": "electric field gradients and quadrupole couplings", "method": {"name": "r²SCAN", "program": "dft", "known_error": "In our tests on 74 crystals, 83 quadrupole couplings of various elements lay typically 10% from the measured ones, and within 25% four times in five, though small ones can be far off."}, "notes": ["The gradients are for atoms at rest. Vzz is the tensor's principal value of largest size. A coupling is the size of eQVzz/h, for the isotope's tabulated quadrupole moment Q (Stone, IAEA, INDC(NDS)-0833, 2021).", "Spin–orbit coupling is left out, which can move the gradients at and beside Sn. In our tests it moved some heavy elements' by next to nothing, and Bi's in Bi₂Se₃ by over half."], "caution": "Some of these results are doubtful; see the notes after them.", "structure": {"cell": {"a": 5.753, "c": 3.863}, "sites": [["Ca", "1a", 0, 0, 0], ["Rh", "3k", 0.5073, 0.4927, 0.5], ["Sn", "1c", "1/3", "2/3", 0], ["Ge", "1e", "2/3", "1/3", 0]], "relaxed_in": "r²SCAN", "starting_structure": "a calculated one from the Open Quantum Materials Database"}, "values": {"sites": {"Ca": {"Vzz_1e21_V_per_m2": 0.85, "asymmetry": 0.0, "Vzz_axis": "along c", "isotope": "43Ca", "quadrupole_coupling_size_MHz": 0.834, "highest_NQR_line_MHz": 0.179}, "Rh": {"Vzz_1e21_V_per_m2": 5.31, "asymmetry": 0.22}, "Sn": {"Vzz_1e21_V_per_m2": -14.3, "asymmetry": 0.0}, "Ge": {"Vzz_1e21_V_per_m2": -10.3, "asymmetry": 0.0, "isotope": "73Ge", "quadrupole_coupling_size_MHz": 48.8, "highest_NQR_line_MHz": 8.13}}}, "ground_state": {"method": "r²SCAN", "program": "dft", "energy_above_hull_meV_per_atom": 44, "magnetic_order": "none"}, "notes_on_the_results": {"notes": ["At Rh, Sn and Ge, a coarser mesh of k-points may change the gradient by up to a quarter, or by 0.04 × 10²¹ V/m² where it is small."]}, "run_times": {"this_property": ["r²SCAN single point with electric field gradients, 2 runs (6 atoms): 24 s (2,057 k-points) and 36 s (4,116 k-points) on 4 vCPUs (AMD EPYC)."]}}